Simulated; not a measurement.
{"formula": "MgMnV2O6", "space_group": "Cm", "property": "magnetic ground state among collinear orders", "method": {"name": "r²SCAN+U (U = 1.7 eV on Mn and 1 eV on V)", "program": "dft", "known_error": "On oxides and halides with a U in our tests, it told rightly whether a magnet has a net moment or is an antiferromagnet in 158 of 184, missed measured ordered moments by 0.3 μB on average, and gave an order to 10 of 11 that really have none. Its competing phases and elements may have used any of our builds. Put on one zero, their energies agreed within 0.13 meV per atom in nine of ten, but about one magnetic run in fifty ended in another state."}, "notes": ["The moments are spins alone, and a site's is that within a sphere whose radius is about 0.4 of its atom's shortest bond.", "A label such as V1 counts that element's sites, in the structure's order.", "In our tests on oxides, the gap in r²SCAN with a U missed measured ones by 0.5 eV on average, and was about as often too wide as too narrow."], "caution": "Some of these results are doubtful; see the notes after them.", "structure": {"cell": {"a": 9.626, "b": 3.805, "c": 6.861, "beta": 88.57}, "sites": [["Mg", "2a", 0, 0, 0], ["Mn", "2a", 0.3959, 0, 0.297], ["V", "2a", 0.0609, 0, 0.5507], ["V", "2a", 0.3392, 0, 0.7582], ["O", "2a", 0.1671, 0, 0.832], ["O", "2a", 0.2351, 0, 0.4854], ["O", "2a", 0.4311, 0, 0.9991], ["O", "2a", 0.5095, 0, 0.5706], ["O", "2a", 0.893, 0, 0.7391], ["O", "2a", 0.9829, 0, 0.2965]], "relaxed_in": "r²SCAN+U (U = 1.7 eV on Mn and 1 eV on V)", "starting_structure": "a calculated one from the Materials Project"}, "values": {"magnetic_order": "antiferromagnetic", "kind_of_order_is_decided_in_this_method": true, "net_moment_μB_per_formula_unit": 0.0, "site_moments_μB": {"Mn": [3.95, -3.95], "V1": [0.82, -0.82], "V2": [0.79, -0.79], "O1": [0.07, -0.07], "O2": [0.08, -0.08]}, "list_of_orders": [{"order": "the ground state's order (spins opposed in half of the Mn–V1 pairs at 3.06 Å, none of the V1–V2 pairs at 3.06 Å, none of the Mn–V2 pairs at 3.19 Å, none at 3.74 Å, all of the Mn–Mn pairs at 3.82 Å, all of the V1–V1 pairs at 3.82 Å and all of the V2–V2 pairs at 3.82 Å)", "energy_meV_per_magnetic_atom": -12.9}, {"order": "spins opposed in half of the Mn–V1 pairs at 3.06 Å, none of the V1–V2 pairs at 3.06 Å, none of the Mn–V2 pairs at 3.19 Å, all at 3.74 Å, all of the Mn–Mn pairs at 3.82 Å, all of the V1–V1 pairs at 3.82 Å and all of the V2–V2 pairs at 3.82 Å", "energy_meV_per_magnetic_atom": -7.5}, {"order": "spins opposed in half of the Mn–V1 pairs at 3.06 Å, all of the V1–V2 pairs at 3.06 Å, all of the Mn–V2 pairs at 3.19 Å, none at 3.74 Å, all of the Mn–Mn pairs at 3.82 Å, all of the V1–V1 pairs at 3.82 Å and all of the V2–V2 pairs at 3.82 Å", "energy_meV_per_magnetic_atom": -6.7}, {"order": "parallel spins", "energy_meV_per_magnetic_atom": 0}, {"order": "spins opposed in half of the Mn–V1 pairs at 3.06 Å, none of the V1–V2 pairs at 3.06 Å, all of the Mn–V2 pairs at 3.19 Å, all at 3.74 Å, all of the Mn–Mn pairs at 3.82 Å, all of the V1–V1 pairs at 3.82 Å and all of the V2–V2 pairs at 3.82 Å", "energy_meV_per_magnetic_atom": 13.9}, {"order": "Mn opposed to V (spins opposed in all of the Mn–V1 pairs at 3.06 Å, none of the V1–V2 pairs at 3.06 Å, all of the Mn–V2 pairs at 3.19 Å, all at 3.74 Å, none of the Mn–Mn pairs at 3.82 Å, none of the V1–V1 pairs at 3.82 Å and none of the V2–V2 pairs at 3.82 Å)", "energy_meV_per_magnetic_atom": 31}]}, "ground_state": {"method": "r²SCAN+U", "program": "dft", "energy_above_hull_meV_per_atom": 82}, "notes_on_the_results": {"notes": ["By their coarse meshes of k-points, the list's energies can be several meV off.", "Another structure of this formula, one from the Materials Project in space group Cm too but with its atoms arranged differently, lies 26 meV per atom below the crystal.", "Spins are opposed in half of the Mn–V1 pairs at 3.05 Å and in none of the V1–V2 pairs at 3.07 Å. The spins form (110) layers 1.1 to 2.5 Å apart, two up and two down. The pairs that O bridges at over 140° are Mn–O–V at 3.63 Å (155°) and 3.75 Å (143°), all parallel; and V–O–V at 3.80 Å (149 to 150°), all opposed.", "This is the lowest state found from 16 collinear starts. The list's distances and energies, per Mn or V atom, are from rougher runs with fewer k-points, on the structure relaxed from parallel spins. With the two compared states relaxed and with the full k-points, this state lies 13.5 meV per Mn or V atom below parallel spins. The list leaves out further states, from +8.0 up.", "The electrons with a U may settle in several states, and this is the lowest that a search found in this cell."]}}